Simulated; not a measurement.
{"formula": "Sr2Mg6Al3", "space_group": "P-62m", "property": "relaxed structure and formation energy", "method": {"name": "r²SCAN", "program": "dft", "known_error": "On alloys and other crystals with few anions or none in our tests, it missed measured formation enthalpies by 0.05 eV per atom and volumes by 1.5% on average. Its competing phases and elements may have used any of our builds. Put on one zero, their energies agreed within 0.13 meV per atom in nine of ten, but about one magnetic run in fifty ended in another state."}, "notes": ["A learned potential took the relaxation's first steps, and DFT finished it. No distortion of lower symmetry was looked for, except any that an order of spins or orbitals brings, so the crystal may be unstable against one.", "The hull is built from a list of measured and predicted phases of these elements, in the same method. Most of those were relaxed by a learned potential and then loosely by DFT, which in a few left the potential's cell as it was.", "The states at the Fermi level are averaged over about 0.1 eV.", "A label such as Mg1 counts that element's sites, in the structure's order.", "The formation energy is relative to fcc Sr (ferromagnetic in r²SCAN, unlike the real metal; the moments lower that metal by about 8 meV per Sr atom), hcp Mg and fcc Al.", "Our list of phases has no other structure of this formula, so none was compared."], "values": {"formation_energy_eV_per_atom": -0.046, "energy_above_hull_meV_per_atom": 101, "cohesive_energy_eV_per_atom": 2.28, "band_gap_eV": 0.0, "states_at_fermi_level_per_eV_per_atom": 0.57, "unenhanced_sommerfeld_coefficient_mJ_per_K2_per_mol_of_atoms": 1.35, "density_g_per_cm3": 2.24, "volume_Å3_per_atom": 27.09, "magnetic_order": "none", "dimensions_of_bonding": 3, "is_polar": false, "nearest_neighbours_Å": {"Mg–Al": 2.79, "Sr–Mg": 3.53}, "neighbours": {"Sr": "9 Mg (3 at 3.53 and 6 at 3.89 Å) and 6 Al at 3.56 Å", "Mg1": "2 Al at 2.79 Å, 6 Mg (2 at 3.04 and 4 at 3.19 Å) and 2 Sr at 3.53 Å", "Mg2": "3 Al (1 at 2.89 and 2 at 2.93 Å), 4 Mg at 3.19 Å and 4 Sr at 3.89 Å", "Al": "5 Mg (2 at 2.79, 1 at 2.89 and 2 at 2.93 Å) and 4 Sr at 3.56 Å"}, "lowest_mixture_of_other_formulas": [{"formula": "Sr2Mg17", "space_group": "P6_3/mmc", "share_of_atoms": 0.576, "formation_energy_eV_per_atom": -0.053, "structure_is_from": "the Materials Project"}, {"formula": "SrAl2", "space_group": "Imma", "share_of_atoms": 0.273, "formation_energy_eV_per_atom": -0.3, "structure_is_from": "the Materials Project"}, {"formula": "SrMgAl3", "space_group": "I-4m2", "share_of_atoms": 0.151, "formation_energy_eV_per_atom": -0.228, "structure_is_by_analogy": true}], "energy_above_that_mixture_meV_per_atom": 101}, "structure": {"cell": {"a": 8.553, "c": 4.704}, "sites": [["Sr", "2c", "1/3", "2/3", 0], ["Mg", "3f", 0.2049, 0, 0], ["Mg", "3g", 0.7186, 0, 0.5], ["Al", "3g", 0.3807, 0, 0.5]], "relaxed_in": "r²SCAN", "before_relaxation": {"source": "a calculated one from the Alexandria database", "space_group": "P-62m", "cell": {"a": 8.623, "c": 4.635}, "sites": [["Sr", "2c", "1/3", "2/3", 0], ["Mg", "3f", 0.2028, 0, 0], ["Mg", "3g", 0.7177, 0, 0.5], ["Al", "3g", 0.3839, 0, 0.5]]}}, "notes_on_the_results": {"notes": ["No lower state came from starting with parallel or opposed spins."]}, "run_times": {"relaxation_and_ground_state": ["The learned potential PET-MAD, first guess at the structure, which DFT may not use (11 atoms): 10 s on 4 vCPUs (AMD EPYC).", "r²SCAN single point, 6 runs (11 atoms): from 8 s (128 k-points, light settings) to 26 s (128 k-points, spin-polarised, light settings) on 4 vCPUs (AMD EPYC), summing to 99 s.", "r²SCAN single point, 4 runs (22 atoms, spin-polarised, light settings): from 14 s (4×4×4 k-mesh) to 20 s (64 k-points) on 16 vCPUs, summing to 69 s.", "r²SCAN relaxation, 2 runs (11 atoms): 10 s (200 k-points, 5 steps) and 17 s (396 k-points, 3 steps) on 16 vCPUs.", "r²SCAN single point with band energies (11 atoms, 225 k-points, bands at 88 k-points): 12 s on 16 vCPUs (AMD EPYC).", "Together these used 36 vCPU-minutes."]}}